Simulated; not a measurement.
{"formula": "Y2ScCu6", "space_group": "P6/mmm", "property": "Bader charges", "method": {"name": "r²SCAN, with Bader's analysis of the density", "program": "our DFT code", "known_error": "In our tests on over 100 crystals, our DFT code's and VASP's mean charges of an element differed by 0.01 e in the median, and by about 0.3 e at most, in perchlorates, where our DFT code's match a calculation with all the electrons."}, "notes": ["A Bader charge is not an oxidation state: in a salt it's usually smaller, and in an alloy it also counts how the atoms share the space.", "Our own script averages the atoms' charges, and gives any maximum of the density on a bond between two like atoms of a non-metal or metalloid to those atoms.", "Electrons between the atoms, as in an electride, count as an atom's unless the density has a maximum there."], "values": {"mean_charges_e": {"Y": 1.65, "Sc": 1.61, "Cu": -0.82}, "mean_basin_volumes_Å3": {"Y": 15.3, "Sc": 12.0, "Cu": 18.9}}, "structure": {"cell": {"a": 7.253, "c": 3.419}, "sites": [["Y", "2c", "1/3", "2/3", 0], ["Sc", "1a", 0, 0, 0], ["Cu", "6k", 0.3292, 0, 0.5]], "relaxed_in": "r²SCAN", "starting_structure": "a calculated one from the Alexandria database"}, "ground_state": {"method": "r²SCAN", "program": "our DFT code", "energy_above_hull_meV_per_atom": 46, "magnetic_order": "none"}, "run_times": {"this_property": ["Our DFT code, r²SCAN single point with Bader charges (9 atoms, 735 k-points): 27 s on 4 vCPUs (AMD EPYC)."]}}